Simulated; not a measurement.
{"formula": "CuAuTeSe3", "space_group": "P2_1/m", "property": "optical response and colour of a metal", "method": {"name": "r²SCAN", "program": "dft", "known_error": "In our tests on 21 metals, its reflectance near 633 nm missed the measured one by 4 percentage points in the median, but by 19 to 28 in copper, TiN and AuAl₂, and in an earlier test by 38 in VN."}, "notes": ["The spectrum is that of independent particles, without local fields or spin–orbit coupling. The free electrons' damping isn't calculated, but taken as 0.1 eV. The transitions between bands are smeared by 0.1 eV, and their lifetimes, which would smooth peaks and dips, are left out.", "A reflectance is a flat surface's at normal incidence, and the colour is that of its mirror reflection in daylight. They and ε are means over polarisations. The film is free-standing and has that mean ε, and the sunlight is AM1.5G. The sphere is far smaller than the wavelength, and a value for a range is a mean over photon energy.", "The remaining notes are on the crystal's structure and ground state.", "The ground state's two gaps alone don't show whether spin–orbit coupling has inverted the bands.", "r²SCAN puts Cu's and Ag's filled d levels too high, so such a compound's gap is typically 0.6 to 1.1 eV too narrow, and can close."], "caution": "Some of these results are doubtful; see the notes after them.", "values": {"unscreened_plasma_energy_of_free_electrons_eV": null, "polarisation_of_plasmon_and_onset": "none, as they are those of the mean ε", "lowest_plasmon_eV": null, "interband_onset_eV": 0.67, "reflectance_percent": {"450 nm": 44, "550 nm": 47, "633 nm": 46, "650 nm": 46}, "permittivity_at_633_nm": {"ε1": 7.6, "ε2": 15}, "interband_ε2": {"0.5 eV": 0.06, "0.75 eV": 1.8, "1 eV": 8.9, "1.25 eV": 18, "1.5 eV": 22, "2 eV": 15, "3 eV": 10, "5 eV": 6.9}, "colour_CIELAB": {"L*": 73, "a*": -1, "b*": 2, "C*": 2}, "sunlight_absorbed_by_an_opaque_piece_percent": 54, "daylight_through_a_10_nm_film_percent": 30, "width_of_hyperbolic_range_eV": 0.0, "absorption_of_a_small_sphere_in_water_um2_per_um3": {"400 to 700 nm": 16, "700 to 1350 nm": 3.3}, "mean_interband_ε2_from_800_to_2500_nm": 11}, "structure": {"cell": {"a": 4.752, "b": 7.524, "c": 8.282, "beta": 96.91}, "sites": [["Cu", "2e", 0.4282, 0.25, 0.3453], ["Au", "2a", 0, 0, 0], ["Te", "2e", 0.6301, 0.25, 0.069], ["Se", "2e", 0.5705, 0.25, 0.6304], ["Se", "4f", 0.106, 0.5036, 0.3043]], "relaxed_in": "r²SCAN", "starting_structure": "a calculated one, made by putting other elements into a structure from the Materials Project or the Crystallography Open Database and relaxing it with the learned potential PET-OMat"}, "ground_state": {"method": "r²SCAN", "program": "dft", "energy_above_hull_meV_per_atom": 45, "magnetic_order": "none"}, "notes_on_the_results": {"notes": ["In this method it is a semimetal, whose few free carriers depend on how the Fermi level is smeared. Their plasma energy comes out under 0.1 eV, which is too rough to count as a value, and the plasmon gets none either.", "Up to 8 eV, the mean ε₂ of the transitions between bands has local peaks of 22 at 1.5 eV and 9.7 at 4.4 eV. It first reaches 1 at 0.67 eV.", "At 633 nm, by axis, ε is −1.8 + 15i at 33° from c, 12 + 17i along b and 13 + 12i at 40° from a. Depending on the polarisation, the reflectance runs from 40 to 51%, a contrast of 11 points.", "The absorption of a small sphere of it in water has no strong, clear peak between 0.5 and 5 eV, but rises to 57 μm² per μm³ by 5 eV. The sphere's plasmon needs ε₁ near −3.5 and a small ε₂.", "From 5.76 eV to 7.23 eV, ε₁ is negative for one polarisation and positive for another, and that is the widest of several such stretches. But to count as hyperbolic it has to be larger in size than ε₂ in both, and no such range is 0.05 eV wide. Within that stretch it comes nearest at 6.72 eV, where ε is −1.1 + 5.5i at 35° from c and 0.87 + 4.8i at 28° from a."]}, "run_times": {"this_property": ["r²SCAN single point with independent-particle optics (12 atoms, 216 k-points, 82 empty bands, k·p interpolation between the k-points): 7.5 min on 16 vCPUs (AMD EPYC)."]}}